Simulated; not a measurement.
{"property": "energy of a planar fault", "host": "GaAs", "host_structure": "wurtzite", "fault": "extrinsic stacking fault on (0 0 0 1)", "series": ["The extrinsic stacking fault on (0 0 0 1) in wurtzite crystals", "Planar faults in wurtzite GaAs"], "definition": "The energy is the excess over the perfect crystal, for each unit of the fault's area. A negative energy means that the faulted crystal lies below the perfect one.", "method": "r²SCAN, with plane waves and PAW, in a periodic cell of 34 atoms with no vacuum, and one fault in its 56 Å. The stacking defines the structure, so none was searched for. The atoms and the cell relaxed along the normal, keeping the threefold symmetry. The plane waves faded out smoothly about a cutoff of 390 eV, with Gaussian smearing of 0.01 eV, and energies are taken to zero width. It was relaxed on 7×7×1 k-points, and its energy is on 12×12×1. The DFT code's search for lower electronic states ran on each final structure, and included magnetic ones. HSE06, PBEsol and LDA repeated it as single points on r²SCAN's structures, at 300, 300 and 300 eV. The structures were scaled by 0.998 for PBEsol and 0.989 for LDA, which brings the pure host to that functional's own volume. HSE06 took the coarser mesh, and its energies add r²SCAN's change from that to the finer one. TASK gave band edges alone. There is no spin–orbit coupling, and no vibration or temperature. Neighbours are listed out to 2.99 Å, or to 1.22 times the nearest one's distance if that is more.", "known_errors": "Against measured intrinsic, I2 and single Shockley faults in 20 semiconductors, the median error was 10% (6 mJ/m²) in r²SCAN, 11% in HSE06, 18% in PBEsol and 29% in LDA. r²SCAN missed by a factor of 1.7 to 4.6 in ZnO, where it was low, and in GaN, InN, BeO, ZnS and ZnSe, where it was high. Other stackings' energies weren't checked. Cells half as long again moved 14 faults' energies by 1.2 mJ/m² (0.5%) on average, and at most by 9 (2.5%).", "fault_energy_mJ_per_m2": {"r2SCAN": -82.2, "HSE06": -71.0, "PBEsol": -77.1, "LDA": -82.7}, "agreement": "The methods agree on the sign. They span 11.7, or 15% of their mean size.", "band_edges": {"about": "These are one-electron levels of the repeated cell, with no exciton. Each shift is from the perfect crystal's edge, aligned by the atoms' potentials midway between faults, and a narrowing over the gap means that the bands overlap. r²SCAN looked for the edges at the crystal's valleys and along lines of the plane's zone, and the other functionals took its best k-points, which are in the cell's first two reciprocal vectors. A share is a level's within 9 Å of a fault's middle, where 35% of the atoms lie. A level that the fault binds weakly or repels depends on the faults' spacing, and on the field that their steps of potential leave between them. A shift away from the gap comes from the repetition, and a lone fault has none. Against 12 measured falls of an exciton's energy at stacking faults, HSE06's narrowing had a median error of 23% (0.03 eV). It was within 15% for six of seven faults in 4H-SiC and 78% too large for the (4,1) fault, and 31 to 52% too small in GaN, ZnO and GaAs. Other boundaries' levels weren't checked. Cells half as long again moved five narrowings by 0.02 eV (14%) on average, and more than doubled 3C-SiC's, which is polar.", "HSE06": {"perfect_gap_eV": 1.354, "narrowing_eV": 0.004, "last_filled_level": {"shift_eV": -0.011, "share_near_a_fault": 0.15, "k_in_the_plane": [0.0, 0.0]}, "first_empty_level": {"shift_eV": -0.015, "share_near_a_fault": 0.39, "k_in_the_plane": [0.0, 0.0]}}, "r2SCAN": {"perfect_gap_eV": 0.964, "narrowing_eV": 0.005, "last_filled_level": {"shift_eV": -0.01, "share_near_a_fault": 0.15, "k_in_the_plane": [0.0, 0.0]}, "first_empty_level": {"shift_eV": -0.015, "share_near_a_fault": 0.39, "k_in_the_plane": [0.0, 0.0]}}, "TASK": {"perfect_gap_eV": 1.676, "narrowing_eV": 0.002, "last_filled_level": {"shift_eV": -0.01, "share_near_a_fault": 0.17, "k_in_the_plane": [0.0, 0.0]}, "first_empty_level": {"shift_eV": -0.012, "share_near_a_fault": 0.4, "k_in_the_plane": [0.0, 0.0]}}, "agreement_on_the_narrowing": "Every method is within 0.01 of zero."}, "rise_in_an_electron's_potential_energy_across_the_fault_towards_the_cation_face_eV": {"r2SCAN": -0.001, "HSE06": -0.008, "PBEsol": 0.003, "LDA": 0.008}, "at_the_fault_r2SCAN": {"energy_for_each_cell_of_the_plane_meV": -70.9, "area_of_that_cell_ang2": 13.82, "on_the_coarser_mesh_mJ_per_m2": -81.3, "expansion_along_the_normal_ang": -0.056, "before_relaxing_mJ_per_m2": -79.6, "layers_by_cubic_or_hexagonal_stacking": "hhhhhhhccchhhhhhh", "nearest_inequivalent_atoms": [{"element": "As", "height_ang": -5.33, "stacking": "hexagonal", "neighbours_ang": "3 Ga at 2.449, 1 Ga at 2.465", "bader_charge_e": -0.77}, {"element": "Ga", "height_ang": -4.5, "stacking": "cubic", "neighbours_ang": "4 As at 2.450", "bader_charge_e": 0.78}, {"element": "As", "height_ang": -2.05, "stacking": "cubic", "neighbours_ang": "4 Ga at 2.450", "bader_charge_e": -0.77}, {"element": "Ga", "height_ang": -1.23, "stacking": "cubic", "neighbours_ang": "3 As at 2.449, 1 As at 2.454", "bader_charge_e": 0.77}, {"element": "As", "height_ang": 1.22, "stacking": "cubic", "neighbours_ang": "3 Ga at 2.449, 1 Ga at 2.454", "bader_charge_e": -0.77}, {"element": "Ga", "height_ang": 2.05, "stacking": "cubic", "neighbours_ang": "4 As at 2.450", "bader_charge_e": 0.77}, {"element": "As", "height_ang": 4.5, "stacking": "cubic", "neighbours_ang": "4 Ga at 2.450", "bader_charge_e": -0.77}, {"element": "Ga", "height_ang": 5.33, "stacking": "hexagonal", "neighbours_ang": "3 As at 2.450, 1 As at 2.465", "bader_charge_e": 0.77}]}, "perfect_crystal_r2SCAN": {"space_group": "P6_3mc (186)", "unstrained_cell_to_which_the_indices_refer": {"a_ang": 3.994, "b_ang": 3.994, "c_ang": 6.589, "alpha": 90.0, "beta": 90.0, "gamma": 120.0}, "bulk_modulus_at_fixed_shape_and_sites_GPa": 72, "unstrained_gap_eV": 0.96, "atoms": [{"element": "As", "neighbours_ang": "3 Ga at 2.451, 1 Ga at 2.463", "bader_charge_e": -0.78}, {"element": "Ga", "neighbours_ang": "3 As at 2.451, 1 As at 2.463", "bader_charge_e": 0.78}]}, "structure_r2SCAN": {"space_group": "P3m1 (156)", "cell_ang": [[3.994, 0.0, 0.0], [1.997, 3.459, 0.0], [0.0, 0.0, 55.95]], "atoms_ang": ["Ga 0.000 0.000 0.028", "As 0.000 0.000 2.491", "Ga 1.997 1.153 3.322", "As 1.997 1.153 5.786", "Ga 0.000 0.000 6.617", "As 0.000 0.000 9.080", "Ga 1.997 1.153 9.911", "As 1.997 1.153 12.374", "Ga 0.000 0.000 13.206", "As 0.000 0.000 15.669", "Ga 1.997 1.153 16.500", "As 1.997 1.153 18.963", "Ga 0.000 0.000 19.794", "As 0.000 0.000 22.259", "Ga 1.997 1.153 23.084", "As 1.997 1.153 25.537", "Ga 3.994 2.306 26.359", "As 3.994 2.306 28.813", "Ga 0.000 0.000 29.636", "As 0.000 0.000 32.088", "Ga 1.997 1.153 32.916", "As 1.997 1.153 35.381", "Ga 0.000 0.000 36.212", "As 0.000 0.000 38.675", "Ga 1.997 1.153 39.506", "As 1.997 1.153 41.970", "Ga 0.000 0.000 42.801", "As 0.000 0.000 45.264", "Ga 1.997 1.153 46.095", "As 1.997 1.153 48.558", "Ga 0.000 0.000 49.390", "As 0.000 0.000 51.853", "Ga 1.997 1.153 52.684", "As 1.997 1.153 55.147"]}, "run_times": ["r²SCAN relaxation of the perfect crystal, in the DFT code (4 atoms): 16 s on 8 vCPUs (AMD EPYC).", "r²SCAN relaxation of a fault, with single points of it and of the perfect crystal, in the DFT code (34 atoms): 257 s on 16 vCPUs (AMD EPYC 9755).", "HSE06 single points on r²SCAN's structures, in the DFT code (34 atoms): 995 s on 16 vCPUs (Intel Xeon).", "PBEsol search for the perfect crystal's volume, in the DFT code (4 atoms): 12 s on 8 vCPUs (Intel Xeon).", "PBEsol single points on r²SCAN's structures, in the DFT code (34 atoms): 80 s on 16 vCPUs (Intel Xeon).", "LDA search for the perfect crystal's volume, in the DFT code (4 atoms): 10 s on 8 vCPUs (Intel Xeon).", "LDA single points on r²SCAN's structures, in the DFT code (34 atoms): 207 s on 16 vCPUs (Intel Xeon).", "TASK single points on r²SCAN's structures, in the DFT code (34 atoms): 171 s on 16 vCPUs (Intel Xeon)."]}